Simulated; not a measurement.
{"series": "Exchange of acac in M(acac)(chd) with NH3, in the gas", "what_changes": "the central atom, M", "about": "These values are gathered from the members' own records, and the series may have further members that aren't given here. A pair of members is compared in the methods that have both. The methods disagree on it if two put it in opposite orders, each by more than any stated margin, and it's otherwise too close to tell if one is within that margin. Signs are counted likewise. A percentage is null where the mean size is within the margin. Agreement between methods doesn't show that they're right.", "quantities": [{"quantity": "the reaction's enthalpy at 298 K, in kJ/mol", "methods_and_checks": ["Single points, in Gaussian bases, on PBE0-D3(BJ) structures, with shared vibrational and spin–orbit terms. CCSD(T) is in a triple-zeta basis, with MP2's correction to quadruple zeta. A member may never have been made. The check that follows covers only the members that are marked as within it. On 30 measured exchange enthalpies (nearly all the mean, per ligand, of replacing all of a centre's halides, methyls or hydrides with HF or water), ωB97M-V is off by a mean of 5 kJ/mol (11%), and passes the marks that were set beforehand."], "members": [{"member": "Rh(acac)(chd)", "ωB97M-V": 140.8, "PBE0-D3(BJ)": 126.1, "r²SCAN-D4": 132.3, "ωB97M(2)": 142.8, "CCSD(T)": 137.1}, {"member": "Ir(acac)(chd)", "ωB97M-V": 106.2, "PBE0-D3(BJ)": 94.5, "r²SCAN-D4": 99.5, "ωB97M(2)": 112.3, "CCSD(T)": 105.1}], "agreement": {"margin": 4.0, "all methods": {"on_each_member's_sign": {"agree": 2, "disagree": 0}, "on_each_pair's_order": {"agree": 1, "disagree": 0}}, "PBE0-D3(BJ) against ωB97M-V": {"on_each_member's_sign": {"agree": 2, "disagree": 0}, "on_each_pair's_order": {"agree": 1, "disagree": 0}, "mean_difference": -13.2, "mean_absolute_difference_as_percent_of_the_mean_size": 10.7, "mean_absolute_difference_in_changes_between_members_as_percent_of_their_mean_size": 8.7}, "r²SCAN-D4 against ωB97M-V": {"on_each_member's_sign": {"agree": 2, "disagree": 0}, "on_each_pair's_order": {"agree": 1, "disagree": 0}, "mean_difference": -7.6, "mean_absolute_difference_as_percent_of_the_mean_size": 6.2, "mean_absolute_difference_in_changes_between_members_as_percent_of_their_mean_size": 5.2}, "ωB97M(2) against ωB97M-V": {"on_each_member's_sign": {"agree": 2, "disagree": 0}, "on_each_pair's_order": {"agree": 1, "disagree": 0}, "mean_difference": 4.05, "mean_absolute_difference_as_percent_of_the_mean_size": 3.3, "mean_absolute_difference_in_changes_between_members_as_percent_of_their_mean_size": 11.8}, "CCSD(T) against ωB97M-V": {"on_each_member's_sign": {"agree": 2, "disagree": 0}, "on_each_pair's_order": {"agree": 1, "disagree": 0}, "mean_difference": -2.4, "mean_absolute_difference_as_percent_of_the_mean_size": 1.9, "mean_absolute_difference_in_changes_between_members_as_percent_of_their_mean_size": 7.5}}}]}